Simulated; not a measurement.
{"formula": "Ti3Pd2Pt", "space_group": "P4/mmm", "property": "altermagnetism and spin splitting", "method": {"name": "r²SCAN", "program": "dft", "known_error": "Its classing of a given order agreed with a second analysis for all 137 antiferromagnets in our tests, so it is as sure as the calculated order and structure."}, "notes": ["In the calculated order, spins are parallel out to 2.83 Å, and opposed in all of the Ti2–Ti2 pairs at 3.84 Å and in all of the Ti1–Ti2 pairs at 3.87 Å. An element's sites are numbered as they come in the structure. The real crystal's pattern can be another.", "The values leave out spin–orbit coupling.", "The remaining notes are on the crystal's structure and ground state.", "r²SCAN can give a metal moments that are too large, or that the real one lacks, and can choose the wrong order."], "caution": "The crystal's structure or ground state is in some doubt; see the notes after the results.", "values": {"is_altermagnet": false, "largest_spin_moment_within_a_sphere_μB": 0.64}, "structure": {"cell": {"a": 2.826, "c": 11.581}, "sites": [["Ti", "1a", 0, 0, 0], ["Ti", "2g", 0, 0, 0.3343], ["Pd", "2h", 0.5, 0.5, 0.1659], ["Pt", "1d", 0.5, 0.5, 0.5]], "relaxed_in": "r²SCAN", "starting_structure": "a calculated one from the Alexandria database"}, "ground_state": {"method": "r²SCAN", "program": "dft", "energy_above_hull_meV_per_atom": 37, "magnetic_order": "antiferromagnetic", "kind_of_order_is_decided_in_this_method": false}, "notes_on_the_results": {"notes": ["It isn't an altermagnet, since a translation takes one spin's atoms to the other's, which makes the two spins' bands the same at every k-point. None of the orders that were searched is one.", "The remaining notes are on the crystal's structure and ground state.", "The magnetic order is undecided, since the lowest states are too close to rank with confidence."]}}